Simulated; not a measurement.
{"formula": "BaZn2As2", "space_group": "Pnma", "property": "an insulator's gap by GW with its levels iterated, and r²SCAN's screening held", "method": {"name": "evGW₀, starting from the crystal as relaxed in r²SCAN", "program": "VASP 6.6.1; our DFT code", "as_run": ["evGW₀, by VASP on top of our DFT code's G₀W₀, on the structure that r²SCAN relaxed in our DFT code, without spin–orbit coupling or phonons. The levels in G are iterated, while the orbitals and the screening stay r²SCAN's."], "by_quantity": ["band gap, least direct gap: evGW₀"], "in_general": "The quasiparticle levels are put back into the Green's function until they reproduce themselves, while the orbitals and the screening stay r²SCAN's. That suits s and p semiconductors, and fails where r²SCAN's bands are poor. Spin–orbit coupling and phonons are left out. On nine simple solids it missed measured gaps, with phonons' effect removed, by 0.1 eV on average and 0.4 at worst. Our DFT code calculates the first step and VASP the further cycles. Our own scripts extrapolate the first step in plane waves and k-points, add the cycles' change, and interpolate onto denser bands."}, "notes": ["evGW₀, by VASP on top of our DFT code's G₀W₀, on the structure that r²SCAN relaxed in our DFT code, without spin–orbit coupling or phonons. The levels in G are iterated, while the orbitals and the screening stay r²SCAN's."], "structure": {"cell": {"a": 10.032, "b": 4.246, "c": 10.874}, "sites": [["Ba", "4c", 0.247, 0.25, 0.3262], ["Zn", "4c", 0.048, 0.25, 0.6172], ["Zn", "4c", 0.099, 0.25, 0.0505], ["As", "4c", 0.3504, 0.25, 0.0399], ["As", "4c", 0.4788, 0.25, 0.6595]], "relaxed_in": "r²SCAN", "starting_structure": "a measured one from the Crystallography Open Database"}, "values": {"band_gap_by_evGW₀_in_eV": 0.98, "least_direct_gap_by_evGW₀_in_eV": 0.98}, "notes_on_the_results": {"notes": ["Band gap by evGW₀: 0.98 eV, direct, at Γ.", "Between the two edge states r²SCAN gives a gap of 0.54 eV, one step of GW from it gives 0.94 and evGW₀ gives 0.98.", "One step keeps only the share Z of the correction, 0.76 at the top and 0.78 at the bottom, and iterating the levels restores part of the rest.", "Convergence: the first step is our DFT code's, extrapolated in its k-mesh and basis, with a remainder that is fitted to higher cutoffs in small cells. What the cycles add to it is VASP's, on 4 k-points with the screening cut off at 100 eV. The numerical error is about ±0.10 eV, its largest part from the first step's extrapolations."], "on_the_method": {"caveats": ["The numerical error is about ±0.10 eV, its largest part from the first step's extrapolations."], "uncertainty_of_the_calculation": {"band gap": "0.1 eV"}}}, "run_times": {"this_calculation": ["Our DFT code, G₀W₀@r²SCAN quasiparticle energies with their ground state, 3 runs (20 atoms): from 32 s (2 k-points, 1,180 bands, 100 eV screening cutoff) to 74 s (6 k-points, 1,180 bands, 100 eV screening cutoff) on 4 vCPUs (AMD EPYC), summing to 2.7 min.", "Our DFT code, G₀W₀@r²SCAN quasiparticle energies with their ground state, 2 runs (20 atoms): 44 s (12 k-points, 1,180 bands, 100 eV screening cutoff) and 53 s (2 k-points, 2,389 bands, 165 eV screening cutoff) on 16 vCPUs (AMD EPYC).", "Our DFT code, G₀W₀@r²SCAN quasiparticle energies with their ground state (20 atoms, 2 k-points, 4,570 bands, 260 eV screening cutoff): 1.9 min on 60 vCPUs (Intel Xeon).", "Our DFT code, r²SCAN single point with band energies, 2 runs (20 atoms, 60 k-points): 15 s (bands at 1 k-point) and 27 s (bands at 5 k-points) on 4 vCPUs (AMD EPYC)."]}}